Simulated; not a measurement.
{"formula": "Hf2WAl", "space_group": "P4/mmm", "property": "optical response and colour of a metal", "method": {"name": "r²SCAN", "program": "dft", "known_error": "In our tests on 21 metals, its reflectance near 633 nm missed the measured one by 4 percentage points in the median, but by 19 to 28 in copper, TiN and AuAl₂, and in an earlier test by 38 in VN."}, "notes": ["The spectrum is that of independent particles, without local fields or spin–orbit coupling. The free electrons' damping isn't calculated, but taken as 0.1 eV. The transitions between bands are smeared by 0.1 eV, and their lifetimes, which would smooth peaks and dips, are left out.", "A reflectance is a flat surface's at normal incidence, and the colour is that of its mirror reflection in daylight. They and ε are means over polarisations. The film is free-standing and has that mean ε, and the sunlight is AM1.5G. The sphere is far smaller than the wavelength, and a value for a range is a mean over photon energy.", "The lowest plasmon is taken as the first energy at which ε₁ rises through zero with an ε₂ under 2, or under 5 if that zero is sharp. The strongest peak of energy loss can lie far higher. Over 8 eV ε₁ often grazes zero, so the plasmon can be many eV wide, and another zero could have counted. Its energy hasn't been tested against measurement."], "values": {"unscreened_plasma_energy_of_free_electrons_eV": 4.3, "least_unscreened_plasma_energy_over_polarisations_eV": 3.45, "polarisation_of_plasmon_and_onset": "across c", "lowest_plasmon_eV": 19.32, "interband_onset_eV": null, "reflectance_percent": {"450 nm": 51, "550 nm": 49, "633 nm": 49, "650 nm": 49}, "permittivity_at_633_nm": {"ε1": 11, "ε2": 19}, "interband_ε2": {"0.5 eV": 25, "0.75 eV": 23, "1 eV": 19, "1.25 eV": 17, "1.5 eV": 17, "2 eV": 19, "3 eV": 25, "5 eV": 12}, "colour_CIELAB": {"L*": 75, "a*": 1, "b*": -2, "C*": 2}, "sunlight_absorbed_by_an_opaque_piece_percent": 48, "daylight_through_a_10_nm_film_percent": 21, "width_of_hyperbolic_range_eV": 0.0, "absorption_of_a_small_sphere_in_water_um2_per_um3": {"400 to 700 nm": 9.0, "700 to 1350 nm": 5.0}, "mean_interband_ε2_from_800_to_2500_nm": 20}, "structure": {"cell": {"a": 3.411, "c": 6.408}, "sites": [["Hf", "2g", 0, 0, 0.2393], ["W", "1c", 0.5, 0.5, 0], ["Al", "1d", 0.5, 0.5, 0.5]], "relaxed_in": "r²SCAN", "starting_structure": "a calculated one from the Alexandria database"}, "ground_state": {"method": "r²SCAN", "program": "dft", "energy_above_hull_meV_per_atom": 90, "magnetic_order": "none"}, "notes_on_the_results": {"notes": ["The free electrons' plasma energy is 4.30 eV (4.7 across c and 3.4 along c). The plasmon is given for light polarised across c, where the crystal conducts best. That polarisation's ε₁ first rises through zero at 1.12 eV, but with an ε₂ of 23 that is too damped to count as a plasmon. The lowest zero that is sharp, or has little loss, is the plasmon at 19.32 eV.", "Up to 8 eV, the mean ε₂ of the transitions between bands has a local peak of 26 at 3.0 eV. For light polarised across c, the ε₂ of the transitions between bands is already over 1 at 0.3 eV, the lowest energy that is looked at, so no onset is given. A clear window, in which it stays under 1 just above the plasmon, is looked for only where the plasmon lies under 5 eV.", "The absorption of a small sphere of it in water has no strong, clear peak between 0.5 and 5 eV, but rises to 43 μm² per μm³ by 5 eV. The sphere's plasmon needs ε₁ near −3.5 and a small ε₂.", "From 3.15 eV to 3.64 eV, ε₁ is negative for one polarisation and positive for another, and that is the widest of several such stretches. But to count as hyperbolic it has to be larger in size than ε₂ in both, and no such range is 0.05 eV wide. Within that stretch it comes nearest at 3.36 eV, where ε is −1.2 + 19i across c and 2.2 + 24i along c."]}, "run_times": {"this_property": ["r²SCAN single point with independent-particle optics (4 atoms, 810 k-points, 405-point k-mesh for the optics, 73 bands, k·p interpolation between the k-points): 29 s on 4 vCPUs (AMD EPYC)."]}}